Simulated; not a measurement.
{"formula": "Rb2Mn(SO4)F3", "space_group": "P2_1/c", "property": "magnetic ordering temperature, exchange couplings and magnons", "method": {"name": "r²SCAN+U (U = 1.7 eV on Mn) fit to collinear orders' energies, with a classical Monte Carlo", "program": "The DFT code and UppASD 6.0.2", "known_error": "On oxides and fluorides with a U it was mostly too low, and came within a quarter of the measured ordering temperature for 7 of 9 in our first test but only 1 of 11 in a second, where it gave 0.1 to 2 times the measured one, and it was far too high for a ferromagnetic iodide."}, "notes": ["These values belong to the calculated collinear order, which may well not be the real one, and another order would have others.", "The couplings are from the energies of collinear orders, with the relaxed crystal held. 10 runs were made, in cells of up to 88 atoms. The k-meshes have 8 to 12 points.", "The Curie–Weiss temperature is much rougher than an ordering temperature, and can have the wrong sign where couplings compete.", "A coupling's neighbours are the number of such pairs that an atom of its first site has, on average.", "With the same couplings, quantum spins S would have mean-field and Curie–Weiss temperatures (S + 1)/S times as large as these classical ones.", "With a U the couplings and magnons may still be too strong. Classical spins order too low, which can hide that in the temperature.", "An element's sites are numbered as they come in the structure.", "The remaining notes are on the crystal's structure and ground state.", "In our tests on oxides, the gap in r²SCAN with a U missed measured ones by 0.5 eV on average, and was about as often too wide as too narrow.", "r²SCAN+U can choose the wrong magnetic order, or give one to a crystal that really has none."], "caution": "Some of these results are doubtful; see the notes after them.", "structure": {"cell": {"a": 7.322, "b": 11.139, "c": 8.813, "beta": 92.64}, "sites": [["Rb", "4e", 0.1967, 0.19, 0.3267], ["Rb", "4e", 0.2961, 0.6897, 0.8222], ["Mn", "2a", 0, 0, 0], ["Mn", "2b", 0.5, 0, 0], ["S", "4e", 0.2502, 0.0013, 0.6957], ["O", "4e", 0.106, 0.0561, 0.788], ["O", "4e", 0.175, 0.5971, 0.103], ["O", "4e", 0.3353, 0.0953, 0.6076], ["O", "4e", 0.394, 0.5552, 0.3043], ["F", "4e", 0.0274, 0.6587, 0.455], ["F", "4e", 0.239, 0.0036, 0.1011], ["F", "4e", 0.4793, 0.1583, 0.9448]], "relaxed_in": "r²SCAN+U (U = 1.7 eV on Mn)", "starting_structure": "a measured one from the Crystallography Open Database"}, "values": {"neel_temperature_K": null, "mean_field_temperature_K": 25, "curie_weiss_temperature_K": -25, "model_keeps_the_order": true, "magnon_bandwidth_meV": 3.3, "fastest_magnon_speed_km_per_s": 1.8, "mean_spins_with_what_they_induce_μB": {"Mn1": 4.0, "Mn2": 4.0}, "chief_couplings": [{"pair": "Mn1–Mn2", "distance_Å": 3.66, "neighbours": 2, "spins": "opposed", "J_meV": -3.28}, {"pair": "Mn1–Mn1", "distance_Å": 7.32, "neighbours": 2, "spins": "parallel", "J_meV": 0.01}]}, "ground_state": {"method": "r²SCAN+U", "program": "dft", "energy_above_hull_meV_per_atom": 0, "magnetic_order": "antiferromagnetic"}, "notes_on_the_results": {"notes": ["They are fitted to E = −Σ J e·e over pairs of unit vectors, so a positive J favours parallel spins. There are 5 couplings, out to 7.3 Å, which take in those of longer bonds. Of the couplings, 3 are too small to tell from none, and taken as none. The fit misses the energies by 0.00 meV per spin, where those energies span 6.6 meV per spin.", "All of one atom's couplings add up to: Mn1 +6.57, Mn2 +6.56 meV. In such a sum each counts as positive where it favours this order. In the model, parallel spins lie 6.6 meV per spin above this order, with the structure held.", "In the model this order is stable against every small turn, so no spiral, canting or other order lies lower.", "In a classical Monte Carlo (UppASD) it orders at 0.77 K, against 25 K in mean field. Its couplings of over a twentieth of the strongest join the spins only into chains. The Monte Carlo's figure then rests on what little holds the order together, and on the shape of the sample that was simulated, so it isn't given as a value. Whether and where the real crystal orders would also depend on quantum fluctuations and on the anisotropy, which is left out.", "The magnons are from linear spin-wave theory without anisotropy. The long waves' speed in the slowest direction couldn't be settled."]}, "run_times": {"this_property": ["r²SCAN+U single point, 10 runs (spin-polarised): from 18 s (44 atoms, 12 k-points) to 46 s (88 atoms, 8 k-points) on 16 vCPUs (AMD EPYC), summing to 5.2 min.", "UppASD, classical Heisenberg Monte Carlo temperature scan with the model's ground state and spin waves (4 spins and 6 couplings per cell, supercells of some thousands of spins): 14 s on 16 vCPUs (Intel Xeon).", "Together these used 87 vCPU-minutes."]}}